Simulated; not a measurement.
{"formula": "YbAgBi", "space_group": "P6_3mc", "property": "Seebeck coefficient against doping and temperature", "of": {"carriers": "electrons"}, "method": {"name": "Boltzmann equation at a constant relaxation time, on r²SCAN's bands with spin–orbit coupling and without rVV10", "program": "The DFT code and BoltzTraP2 26.3.1", "known_error": "In our tests on six undoped semimetals at 300 K, it had the wrong sign in four, and missed the measured coefficients by 9 to 177 μV/K. In later tests with the DFT code on ScAs and WSi₂, whose bands overlap by over 1 eV, it had the right signs, and missed their small coefficients by up to 7 μV/K. Our only test on a doped crystal whose bands overlap by over 0.1 eV in r²SCAN was Cu₃SbSe₄, which is really a semiconductor, and there it missed measured coefficients by up to 340 μV/K."}, "notes": ["BoltzTraP2 interpolated the bands from 551 k-points that symmetry leaves distinct, and misses further points near the edges by about 4 meV.", "Each mass is that of one parabolic band with as many electrons and the same conductivity or Seebeck coefficient. Those are of the electrons alone, and count the undoped crystal's own among them.", "The values without an axis are for grains of all orientations side by side.", "While one sign of carrier conducts, the coefficient depends on how the relaxation time changes with energy, and not on its length. The second set of values has scattering in proportion to the density of states, which in doped crystals missed measurements by more, nearly always falling short, and sometimes had the wrong sign. Among undoped semimetals it had the measured sign in CoSi, NbP, NbAs, TaAs and ScAs, but on r²SCAN's bands not in Fe₂VAl.", "Doping only moves the Fermi level in the static crystal's bands, which is crude at 10²¹ per cm³. Phonon drag and polarons are left out, and whether the crystal can be so doped or so heated isn't calculated.", "The remaining notes are on the crystal's structure and ground state.", "r²SCAN binds trivalent Yb too weakly, by about 0.6 eV for each Yb atom beyond its usual error, and divalent YbCl₂ by 0.4, in our tests against measurement."], "caution": "Some of these results are doubtful; see the notes after them.", "values": {"net_doping_per_cm3": [1e+18, 1e+19, 1e+20, 1e+21], "seebeck_coefficient_microvolt_per_K": {"300 K": [-58, -58, -56, -41], "600 K": [-77, -77, -76, -68], "900 K": [-83, -83, -82, -75]}, "seebeck_coefficient_with_scattering_by_density_of_states_microvolt_per_K": {"300 K": [-82, -81, -77, -34], "600 K": [-65, -65, -64, -49], "900 K": [-61, -61, -60, -53]}, "seebeck_coefficient_by_axis_microvolt_per_K": {"a": {"300 K": [-61, -61, -59, -42], "600 K": [-78, -78, -77, -67], "900 K": [-81, -81, -80, -73]}, "c": {"300 K": [-42, -42, -41, -34], "600 K": [-73, -73, -73, -70], "900 K": [-92, -92, -92, -87]}}, "conductivity_over_relaxation_time_1e18_per_ohm_m_s": {"300 K": [50, 50, 52, 83], "600 K": [86, 86, 88, 110], "900 K": [120, 120, 130, 140]}, "conductivity_over_relaxation_time_by_axis_1e18_per_ohm_m_s": {"a": {"300 K": [62, 62, 65, 110], "600 K": [110, 110, 110, 140], "900 K": [160, 160, 160, 180]}, "c": {"300 K": [25, 25, 26, 37], "600 K": [40, 40, 40, 49], "900 K": [60, 60, 61, 69]}}, "undoped_seebeck_coefficient_microvolt_per_K": {"300 K": -58, "600 K": -77, "900 K": -83}, "undoped_seebeck_coefficient_with_scattering_by_density_of_states_microvolt_per_K": {"300 K": -82, "600 K": -65, "900 K": -61}, "undoped_seebeck_coefficient_by_axis_microvolt_per_K": {"a": {"300 K": -61, "600 K": -78, "900 K": -81}, "c": {"300 K": -42, "600 K": -73, "900 K": -92}}, "undoped_conductivity_over_relaxation_time_1e18_per_ohm_m_s": {"300 K": 50, "600 K": 86, "900 K": 120}, "undoped_conductivity_over_relaxation_time_by_axis_1e18_per_ohm_m_s": {"a": {"300 K": 62, "600 K": 110, "900 K": 160}, "c": {"300 K": 25, "600 K": 40, "900 K": 60}}, "undoped_carriers_of_each_sign_per_cm3": {"300 K": 6.9e+20, "600 K": 1.3e+21, "900 K": 2e+21}, "fermi_level_above_the_conduction_band_bottom_eV": {"300 K": [0.12, 0.12, 0.13, 0.2], "600 K": [0.2, 0.2, 0.2, 0.24], "900 K": [0.27, 0.27, 0.27, 0.31]}, "conductivity_mass_in_electron_masses": {"300 K": [0.49, 0.49, 0.49, 0.46], "600 K": [0.46, 0.46, 0.46, 0.46], "900 K": [0.48, 0.48, 0.48, 0.48]}, "seebeck_mass_in_electron_masses": {"300 K": [2.0, 2.0, 1.9, 1.8], "600 K": [1.8, 1.8, 1.8, 1.8], "900 K": [1.7, 1.7, 1.7, 1.7]}, "highest_power_factor_over_relaxation_time_1e10_W_per_m_K2_s": {"300 K": 17, "600 K": 51, "900 K": 85}, "doping_at_that_power_factor_per_cm3": {"300 K": 1e+17, "600 K": 1e+17, "900 K": 1e+17}, "seebeck_coefficient_at_that_power_factor_microvolt_per_K": {"300 K": -58, "600 K": -77, "900 K": -83}, "overlap_of_these_bands_eV": 0.46}, "structure": {"cell": {"a": 4.817, "c": 7.593}, "sites": [["Yb", "2a", 0, 0, 0], ["Ag", "2b", "1/3", "2/3", 0.1827], ["Bi", "2b", "1/3", "2/3", 0.7793]], "relaxed_in": "r²SCAN+rVV10", "starting_structure": "a calculated one from the Materials Project"}, "ground_state": {"method": "r²SCAN+rVV10", "program": "dft", "energy_above_hull_meV_per_atom": 16, "magnetic_order": "none"}, "notes_on_the_results": {"notes": ["The undoped crystal's own electrons and holes change the coefficient by 10 μV/K or more up to 10²¹ per cm³ at 300 K, up to 10²¹ at 600 K and up to 10²¹ at 900 K, and the second set's often at heavier doping and lower temperature too. Those values hang on the overlap, and on giving electrons and holes the same relaxation time. r²SCAN can close a real gap.", "The bands have an overlap of 0.46 eV, against an overlap of 0.53 eV without spin–orbit coupling. A narrow gap or an overlap can change much with the method, and these results with it. r²SCAN puts empty f bands too low and filled ones too high, so these results would be unreliable if the narrow f bands of Yb lay near a band edge, which this calculation doesn't tell.", "Within 0.3 eV of their bottom, the conduction bands have minima at M (3 valleys) and at a point near k = (0, 0, 0.27) (2 valleys, 0.27 eV higher). Here k is in the reciprocal axes of the conventional cell. Valleys with a barrier of under 15 meV between them count as one.", "If the real crystal has a gap, even HSE06 may leave it too narrow or closed, since the structure was relaxed without one, which can move the bonds that set it.", "The undoped values hang on the overlap, and the coefficient above all on the assumption that electrons and holes have the same relaxation time.", "The highest power factor is sought among the dopings of 10¹⁷ to 10²¹ per cm³ that give the coefficient the carriers' own sign, and leave the Fermi level within 0.5 eV of the overlap. At 300, 600 and 900 K it is still rising at one of those limits. At 300, 600 and 900 K its coefficient is under 100 μV/K in size, so the carriers' own conduction of heat would leave a poor thermoelectric.", "The remaining notes are on the crystal's structure and ground state.", "Learned potentials relaxed some other structures of this formula and put them higher, and DFT didn't calculate them, so one may still be lower.", "r²SCAN puts ytterbium's filled 4f states too high, which often closes a gap. In that functional the crystal's electrons nearly fill whole bands, so the real one may well be a semiconductor.", "Spin–orbit coupling takes the ground state's density of states at the Fermi level from 0.18 to 1.06 per eV per atom. So large a change may come from a sharp peak, and is then unreliable."]}, "run_times": {"this_property": ["r²SCAN single point, 2 runs (6 atoms): 6 s (75 k-points) and 17 s (700 k-points) on 4 vCPUs (AMD EPYC).", "r²SCAN single point with band energies, 2 runs (6 atoms, 384 k-points): 10 s (bands at 18 k-points) and 27 s (bands at 138 k-points) on 4 vCPUs (AMD EPYC).", "r²SCAN single point with band energies (6 atoms, 384 k-points, bands at 396 k-points): 16 s on 16 vCPUs (AMD EPYC).", "r²SCAN+SOC single point with band energies, 4 runs (6 atoms, 486 k-points): from 21 s (bands at 30 k-points) to 62 s (bands at 247 k-points) on 16 vCPUs (AMD EPYC), summing to 2.7 min.", "BoltzTraP2, band interpolation and Boltzmann transport (6 atoms, 32 bands, 551 irreducible k-points): 40 s on 4 vCPUs (AMD EPYC).", "BoltzTraP2, band interpolation and search for valleys (6 atoms, 32 bands, 551 irreducible k-points): 23 s on 4 vCPUs (AMD EPYC).", "Together these used 56 vCPU-minutes."]}}